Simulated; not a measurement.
{"formula": "Ag4AuZn10", "space_group": "C2/m", "property": "Bader charges", "method": {"name": "r²SCAN, with Bader's analysis of the density", "program": "our DFT code", "known_error": "In our tests on over 100 crystals, our DFT code's and VASP's mean charges of an element differed by 0.01 e in the median, and by about 0.3 e at most, in perchlorates, where our DFT code's match a calculation with all the electrons."}, "notes": ["Sites are numbered by element in the order of the structure's list, and are given only where an element's atoms differ by 0.05 e or more.", "A Bader charge is not an oxidation state: in a salt it's usually smaller, and in an alloy it also counts how the atoms share the space.", "Our own script averages the atoms' charges, and gives any maximum of the density on a bond between two like atoms of a non-metal or metalloid to those atoms.", "Electrons between the atoms, as in an electride, count as an atom's unless the density has a maximum there.", "The values leave out spin–orbit coupling."], "values": {"mean_charges_e": {"Ag": -0.36, "Au": -0.83, "Zn": 0.22}, "charges_of_unlike_sites_e": {"Zn1": 0.18, "Zn2": 0.23, "Zn3": 0.24}, "mean_basin_volumes_Å3": {"Ag": 18.7, "Au": 21.9, "Zn": 14.6}}, "structure": {"cell": {"a": 9.812, "b": 7.488, "c": 7.374, "beta": 116.45}, "sites": [["Ag", "4i", 0.2027, 0, 0.7978], ["Ag", "4i", 0.4032, 0, 0.6048], ["Au", "2a", 0, 0, 0], ["Zn", "4h", 0, 0.1934, 0.5], ["Zn", "8j", 0.1008, 0.3043, 0.901], ["Zn", "8j", 0.2005, 0.1894, 0.3017]], "relaxed_in": "r²SCAN", "starting_structure": "a calculated one from the Alexandria database"}, "ground_state": {"method": "r²SCAN", "program": "our DFT code", "energy_above_hull_meV_per_atom": 84, "magnetic_order": "none"}, "run_times": {"this_property": ["Our DFT code, r²SCAN single point with Bader charges (15 atoms, 384 k-points): 17 s on 16 vCPUs (AMD EPYC)."]}}